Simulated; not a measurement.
{"formula": "Sr3Pd4Sn2", "space_group": "C2/m", "property": "relaxed structure and formation energy", "method": {"name": "r²SCAN", "program": "dft", "known_error": "On alloys and other crystals with few anions or none in our tests, it missed measured formation enthalpies by 0.05 eV per atom and volumes by 1.5% on average. Its competing phases and elements may have used one too. Put on one zero, their energies agreed within 0.13 meV per atom in nine of ten, but about one magnetic run in fifty ended in another state."}, "notes": ["A learned potential took the relaxation's first steps, and DFT finished it. No distortion of lower symmetry was looked for, except any that an order of spins or orbitals brings, so the crystal may be unstable against one.", "The values with spin–orbit coupling rest on a further run, with no atom moved. All the others leave it out.", "The hull is built from a list of measured and predicted phases of these elements, in the same method. Most of those were relaxed by a learned potential and then loosely by DFT, which in a few left the potential's cell as it was.", "In our tests the cohesive energies of 22 transition metals missed by 0.4 eV per atom on average, and a compound carries its elements' errors in proportion.", "The states at the Fermi level are averaged over about 0.1 eV.", "A label such as Sr1 counts that element's sites, in the structure's order.", "The formation energy is relative to fcc Sr (ferromagnetic in r²SCAN, unlike the real metal; the moments lower that metal by about 8 meV per Sr atom), fcc Pd (ferromagnetic in r²SCAN, unlike the real metal; the moments lower that metal by about 10 meV per Pd atom) and grey Sn.", "Our list of phases has no other structure of this formula, so none was compared.", "r²SCAN puts grey tin, the reference for Sn, about 0.1 eV per atom too far below white tin, the metal (against the real difference in Mehl et al., arXiv:2010.07168). So a metal's formation energy can be about 0.1 eV too high for each Sn atom, as our fit to measured intermetallics also finds, with a wide scatter. That changes its energy above the hull only where elemental Sn is a competing phase."], "structure": {"cell": {"a": 11.07, "b": 4.604, "c": 8.974, "beta": 99.83}, "sites": [["Sr", "2a", 0, 0, 0], ["Sr", "4i", 0.3758, 0, 0.6155], ["Pd", "4i", 0.0873, 0, 0.6361], ["Pd", "4i", 0.2657, 0, 0.9144], ["Sn", "4i", 0.3202, 0, 0.2195]], "relaxed_in": "r²SCAN", "before_relaxation": {"source": "a calculated one from the Open Quantum Materials Database", "space_group": "C2/m", "cell": {"a": 11.066, "b": 4.615, "c": 9.048, "beta": 99.52}, "sites": [["Sr", "2a", 0, 0, 0], ["Sr", "4i", 0.3759, 0, 0.6151], ["Pd", "4i", 0.0869, 0, 0.6344], ["Pd", "4i", 0.2679, 0, 0.914], ["Sn", "4i", 0.3206, 0, 0.2198]]}}, "values": {"formation_energy_eV_per_atom": -0.751, "energy_above_hull_meV_per_atom": 17, "cohesive_energy_eV_per_atom": 3.9, "band_gap_eV": 0.0, "states_at_fermi_level_per_eV_per_atom": 0.54, "unenhanced_sommerfeld_coefficient_mJ_per_K2_per_mol_of_atoms": 1.27, "density_g_per_cm3": 6.82, "volume_Å3_per_atom": 25.04, "magnetic_order": "none", "formation_energy_with_spin_orbit_eV_per_atom": -0.748, "band_gap_with_spin_orbit_eV": 0.0, "states_at_fermi_level_with_spin_orbit_per_eV_per_atom": 0.54, "dimensions_of_bonding": 3, "is_polar": false, "nearest_neighbours_Å": {"Pd–Sn": 2.69, "Sr–Pd": 3.13}, "neighbours": {"Sr1": "8 Pd (2 at 3.16, 4 at 3.46 and 2 at 3.56 Å) and 6 Sn (2 at 3.75 and 4 at 3.80 Å)", "Sr2": "6 Pd at 3.13 to 3.30 Å, 4 Sn (1 at 3.44, 1 at 3.50 and 2 at 3.65 Å) and 3 Sr (1 at 3.72 and 2 at 3.92 Å)", "Pd1": "2 Sn at 2.75 Å, 2 Pd at 2.84 and 2.91 Å and 6 Sr at 3.23 to 3.56 Å", "Pd2": "3 Sn (2 at 2.69 and 1 at 2.70 Å), 3 Pd (2 at 2.82 and 1 at 2.91 Å) and 4 Sr (1 at 3.13, 1 at 3.16 and 2 at 3.46 Å)", "Sn": "5 Pd (2 at 2.69, 1 at 2.70 and 2 at 2.75 Å) and 7 Sr at 3.44 to 3.80 Å [distorted icosahedron]"}, "lowest_mixture_of_other_formulas": [{"formula": "Sr2Pd2Sn", "space_group": "Fdd2", "share_of_atoms": 0.556, "formation_energy_eV_per_atom": -0.787, "structure_is_from": "our own calculations"}, {"formula": "SrPd2Sn", "space_group": "Pnma", "share_of_atoms": 0.444, "formation_energy_eV_per_atom": -0.744, "structure_is_from": "Alexandria"}], "energy_above_that_mixture_meV_per_atom": 17}, "notes_on_the_results": {"notes": ["The relaxed crystal is itself among the listed phases, one from OQMD.", "No lower state came from starting with parallel or opposed spins."]}, "run_times": {"relaxation_and_ground_state": ["The learned potential PET-MAD, first guess at the structure, which DFT may not use (9 atoms): 10 s on 4 vCPUs (AMD EPYC).", "r²SCAN single point, 2 runs (9 atoms): 15 s (160 k-points, light settings) and 18 s (50 k-points, spin-polarised) on 4 vCPUs (AMD EPYC).", "r²SCAN single point, 9 runs: from 12 s to 18 s (both of those: 9 atoms, 160 k-points, spin-polarised, light settings) on 16 vCPUs (AMD EPYC), summing to 2.2 min.", "r²SCAN relaxation (9 atoms, 200 k-points, 5 steps): 16 s on 16 vCPUs (AMD EPYC).", "r²SCAN single point with band energies (9 atoms, 200 k-points, bands at 264 k-points): 29 s on 16 vCPUs (AMD EPYC).", "r²SCAN single point with density of states (9 atoms, 98 k-points, 784-point k-mesh for the density of states): 15 s on 16 vCPUs (AMD EPYC).", "r²SCAN+SOC single point with density of states (9 atoms, 98 k-points, 784-point k-mesh for the density of states): 49 s on 16 vCPUs (AMD EPYC).", "Together these used 67 vCPU-minutes."]}}